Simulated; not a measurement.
{"formula": "Sc2RhIr", "space_group": "Fm-3m", "property": "Bader charges", "method": {"name": "r²SCAN, with Bader's analysis of the density", "program": "our DFT code", "known_error": "In our tests on over 100 crystals, our DFT code's and VASP's mean charges of an element differed by 0.01 e in the median, and by about 0.3 e at most, in perchlorates, where our DFT code's match a calculation with all the electrons."}, "notes": ["A Bader charge is not an oxidation state: in a salt it's usually smaller, and in an alloy it also counts how the atoms share the space.", "Our own script averages the atoms' charges, and gives any maximum of the density on a bond between two like atoms of a non-metal or metalloid to those atoms.", "Electrons between the atoms, as in an electride, count as an atom's unless the density has a maximum there.", "The values leave out spin–orbit coupling."], "structure": {"cell": {"a": 6.422}, "sites": [["Sc", "8c", 0.25, 0.25, 0.25], ["Rh", "4a", 0, 0, 0], ["Ir", "4b", 0.5, 0.5, 0.5]], "relaxed_in": "r²SCAN", "starting_structure": "a calculated one from the Open Quantum Materials Database"}, "values": {"mean_charges_e": {"Sc": 1.61, "Rh": -1.28, "Ir": -1.94}, "mean_basin_volumes_Å3": {"Sc": 9.7, "Rh": 21.4, "Ir": 25.3}}, "ground_state": {"method": "r²SCAN", "program": "our DFT code", "energy_above_hull_meV_per_atom": 0, "magnetic_order": "none"}, "run_times": {"this_property": ["Our DFT code, r²SCAN single point with Bader charges (4 atoms, 15×15×15 k-mesh): 10 s on 4 vCPUs (AMD EPYC)."]}}